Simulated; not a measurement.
{"formula": "Tl2UF8", "space_group": "I4/mmm", "property": "band gap", "method": {"name": "HSE06, without phonons or spin–orbit coupling, but for the values that name the coupling", "program": "dft", "known_error": "In our three tests on gaps that end in an empty f level, HSE06 without spin–orbit coupling lay 0 to 1.1 eV above the measured optical gap."}, "notes": ["The change that spin–orbit coupling makes to the gap is from HSE06 made self-consistent with it.", "In our tests on five halides of Tl or Pb, HSE06's gap with the coupling was 0.4 to 1.0 eV narrower than the measured one.", "Coordinates of k are in the reciprocal axes of the conventional cell.", "The remaining notes are on the crystal's structure and ground state.", "In our tests against measurement, r²SCAN bound uranium's fluorides and chlorides too strongly, by 0.06 to 0.24 eV per atom, and most at its highest valences."], "structure": {"cell": {"a": 6.509, "c": 11.094}, "sites": [["Tl", "4d", 0, 0.5, 0.25], ["U", "2a", 0, 0, 0], ["F", "16m", 0.1885, 0.1885, 0.111]], "relaxed_in": "r²SCAN", "starting_structure": "a calculated one, made by putting other elements into a structure from the Materials Project or the Crystallography Open Database and relaxing it with the learned potential PET-OMat"}, "values": {"band_gap_eV": 2.76, "gap_type": "indirect", "valence_top_at": "zone-boundary point k = (0.5, 0.5, 0)", "conduction_bottom_at": "zone-boundary point k = (0, 0, 1)", "least_direct_gap_eV": 2.79, "least_direct_gap_at": "zone-boundary point k = (0.5, 0.5, 0)", "band_gap_with_spin_orbit_eV": 2.49, "least_direct_gap_with_spin_orbit_eV": 2.59}, "ground_state": {"method": "r²SCAN", "program": "dft", "energy_above_hull_meV_per_atom": 50, "band_gap_eV": 2.03, "band_gap_with_spin_orbit_eV": 1.79, "magnetic_order": "none"}, "run_times": {"this_property": ["HSE06 single point with band energies (11 atoms, 75 k-points, bands at 4 k-points): 2.4 min on 16 vCPUs (Intel Xeon).", "HSE06 single point (11 atoms, 16 k-points): 13 s on 16 vCPUs (Intel Xeon).", "HSE06+SOC single point (11 atoms, 16 k-points): 81 s on 16 vCPUs (Intel Xeon).", "Together these used 64 vCPU-minutes."]}}